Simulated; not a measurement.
{"formula": "BaBiO3", "space_group": "Fm-3m", "property": "electron–phonon coupling and superconductivity", "method": {"name": "An attempt at harmonic phonons and their coupling to the electrons by linear response in PBEsol, with spin–orbit coupling", "program": "dft", "known_error": "In our tests on 11 heavy superconductors it gave 0.4 to 3.4 times the measured transition temperatures, and typically 0.8 times."}, "notes": ["The second relaxation has no spin–orbit coupling.", "It's in PBEsol since the DFT code's linear response in r²SCAN doesn't take spin–orbit coupling."], "caution": "The crystal's structure or ground state is in some doubt; see the notes after the results.", "values": {"electron_phonon_coupling_lambda": null, "superconducting_temperature_K": null}, "structure": {"cell": {"a": 8.742}, "sites": [["Ba", "8c", 0.25, 0.25, 0.25], ["Bi", "4a", 0, 0, 0], ["Bi", "4b", 0.5, 0.5, 0.5], ["O", "24e", 0.2418, 0, 0]], "relaxed_in": "r²SCAN", "starting_structure": "a calculated one from the Materials Project"}, "ground_state": {"method": "r²SCAN", "program": "dft", "energy_above_hull_meV_per_atom": 21, "magnetic_order": "none"}, "notes_on_the_results": {"notes": ["No value is given. In PBEsol it has an imaginary harmonic phonon, of 17.4i meV at Γ. The crystal may distort, or be held by its atoms' own motion, or the functional may be wrong. Over the three modes of that frequency, O has 100% of the atoms' mean square displacement. Of the mean square motion between O and its nearest neighbours (Bi), nearly all is across the bonds. The run stops at the first phonon past about 2.5i meV, so any that it hadn't reached may be more strongly imaginary. For the linear response, the crystal was first relaxed again in PBEsol, where its volume is 1.1% smaller.", "The remaining notes are on the crystal's structure and ground state.", "The crystal lies 21 meV per atom above another structure of this formula, a measured one (COD 2100570) in space group C2/m.", "The ground state's bands, in r²SCAN, touch or overlap only slightly, and that functional can close a real gap."]}, "run_times": {"this_property": ["PBEsol single point (10 atoms, 4×4×4 k-mesh): 6 s on 4 vCPUs (AMD EPYC).", "PBEsol relaxation, 2 runs (10 atoms): 12 s (6×6×6 k-mesh, 6 steps) and 16 s (8×8×8 k-mesh, 8 steps) on 4 vCPUs (AMD EPYC).", "PBEsol+SOC DFPT electron–phonon coupling with its ground state, Boltzmann resistivity and Eliashberg equations, stopped early after an imaginary phonon (10 atoms, 6×6×6 k-mesh, 2×2×2 q-mesh): 2.5 min on 60 vCPUs (Intel Xeon).", "Together these used 2.5 vCPU-hours."]}}